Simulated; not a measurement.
{"step": "N• + H₂ → N–H + H", "site": "a dangling bond on N, backed by two Si", "place": "0.3 Å into the amorphous SiO₂ from interface 2, strained Si₀.₇₅Ge₀.₂₅(110) under nitrided SiO₂", "stack": "nitrided SiO₂ on strained Si₀.₇₅Ge₀.₂₅(110)", "series": ["the step X• + H₂ → X–H + H (X is the site's own atom), at the dangling bonds in a stack of nitrided SiO₂ on strained Si₀.₇₅Ge₀.₂₅(110)", "X• + H₂ → X–H + H (X is the site's own atom), at the dangling bond that H131 leaves in a stack of nitrided SiO₂ on Si(110), and in stacks of the same bonding, by the channel's share of Ge"], "model": "The clean cell has 235 atoms and is 10.9 × 11.5 Å in the plane. It repeats 19 Å of Si₀.₇₅Ge₀.₂₅ and 13 Å of amorphous SiO₂, with no vacuum. In the plane the Si₀.₇₅Ge₀.₂₅ has r²SCAN's lattice constant of Si (a = 5.444 Å). The alloy has its share of Ge in each plane, at random, but its atoms that bond to the film's anions are all Si, and so are those that bear H. Its band edges are those of a 16-atom cell, which in r²SCAN lay within 0.06 eV (about 10% of the gap) of the mean of six random 64-atom ones. The film is one small, fully bonded network of about 2.3 g/cm³, which stands in for the glass. It has five N atoms near interface 1 and three near interface 2, but its band edges and permittivity are taken as the pure oxide's. The channel's atoms with one, two and three bonds to O or N number 11, 0 and 0 at interface 1, and 10, 0 and 1 at interface 2. The cell has the bonds of a model of nitrided SiO₂ on Si(110). That is one of 48 networks that were annealed by switching bonds under a model of springs, with four H atoms on chosen sorts of site. The learned potential PET-MAD relaxed the lowest, and r²SCAN chose among eight for a low energy, a clean gap, a small field in the channel and a usual density. The cell was aged until 47 anneals and pushes with PET-MAD proposed nothing that r²SCAN put 0.01 eV lower. r²SCAN then relaxed its atoms and its period. A real interface has many local structures, and this is only one.", "method": "Plane-wave PAW DFT in our DFT code, with waves that fade out about a cutoff of 510 eV and end at 561, the one k-point (¼, ¼, ¼) and 0.01 eV of Gaussian smearing. A model of springs sketched routes for this step, with its possible partners and the sides from which they meet. A learned potential followed those, and proposed 2 routes. The meta-GGA r²SCAN took a single point at each one's top, and relaxed the ends of each, with all atoms free in a fixed lattice. It ran a climbing-image nudged elastic band of five inner images on 1 of them. The screened hybrid HSE06 then relaxed that route's ends and band again. The values in the double range-separated hybrid HISS and the long-range corrected hybrid LC-ωPBE are single points on HSE06's structures. The values in r²SCAN+rVV10 and the GGA RPBE are single points on r²SCAN's structures. The periodic images of each stage's fitted dipole are removed by this study's own model of layered dielectrics. Every functional's start, top and end were solved with a search for lower electronic states. This is one step at one site of one model, and another mechanism can be lower. The energies have no vibrations, tunnelling or temperature.", "known_errors": "Against 10 measured activation energies of H₂'s reaction with dangling bonds and of the H's loss, with zero-point terms, HSE06 was 0.35 eV off on average (16% of their size). That missed our marks, but beat predicting no change between like cases. The others' mean misses were: HISS 0.36 eV (17%), r²SCAN 0.39 eV (18%). At the Si and Ge of a channel, its barriers counted from H₂ in the gas were on average 0.33 eV too low (21%), and its energies to free an H atom 0.48 eV too high (18%). Some of the measured barriers count from H₂ dissolved in the oxide, which could move that first error by 0.1 eV (6%) either way. Those are all in Si, SiGe, SiC or SiO₂, and no other material's, passivant's or step's energy was checked. In 162 cases drawn at random, a wider search from another seed found a top over 0.1 eV lower in r²SCAN for 11, by up to 1.05 eV (65% of its barrier). In 124 cases, VASP's r²SCAN barrier on the same structures differed by 0.01 eV on average (0.9%). A site alone was relaxed once from the clean stack's structure, with no search for lower forms. ", "notes": ["In HSE06 and r²SCAN the H that is given off ends bonded to Si1, and not as a free atom.", "In r²SCAN another route's start, with the reactants placed otherwise, lies 0.96 eV under this one's, so the barrier from there is that much higher."], "conventions": "The reaction energy is the end's less the start's. Each is this route's own local minimum, with the reactants or the products side by side, and their lowest form can lie well under it. Atoms keep their numbers in the clean stack, but for added ones and the site's own H, which follow those, and z runs across the layers. Each near atom is given in one periodic image, so a bond may cross the cell's edge. An IAO charge is an atom's charge in our DFT code's intrinsic atomic orbitals.", "bonds_in_HSE06": {"broken": ["Si1–Si3", "H236–H237"], "formed": ["Si1–H237", "N130–H236"]}, "barrier_eV": {"HSE06": 0.55, "HISS": 0.53, "LC-ωPBE": 0.52, "r²SCAN": 0.61, "r²SCAN+rVV10": 0.61, "RPBE": 0.74}, "reverse_barrier_eV": {"HSE06": 1.61, "HISS": 1.64, "LC-ωPBE": 1.7, "r²SCAN": 1.49, "r²SCAN+rVV10": 1.48, "RPBE": 1.7}, "reaction_energy_eV": {"HSE06": -1.06, "HISS": -1.11, "LC-ωPBE": -1.18, "r²SCAN": -0.89, "r²SCAN+rVV10": -0.87, "RPBE": -0.97}, "agreement_of_the_functionals": {"spread_of_the_barrier": "0.22 eV, or 40% of HSE06's barrier", "all_give_the_reaction_energy_one_sign": true}, "paths": {"HSE06": {"distance_along_it_angstrom": [0.0, 0.98, 1.94, 3.15, 4.84, 5.83, 6.88], "uncorrected_energy_eV": [0.0, 0.08, 0.55, -0.1, -0.82, -0.97, -1.06], "lengths_angstrom": {"Si1–Si3": [2.36, 2.35, 2.35, 2.35, 2.37, 2.45, 2.72], "Si1–H237": [2.84, 3.23, 3.51, 3.18, 2.34, 1.63, 1.51], "N130–H236": [2.85, 2.33, 1.32, 1.01, 1.02, 1.02, 1.02], "H236–H237": [0.74, 0.74, 0.88, 2.31, 2.82, 3.11, 2.92]}}, "r²SCAN": {"distance_along_it_angstrom": [0.0, 0.82, 1.79, 2.92, 4.12, 5.39, 6.54], "uncorrected_energy_eV": [0.0, 0.07, 0.61, 0.06, -0.51, -0.77, -0.89], "lengths_angstrom": {"Si1–Si3": [2.36, 2.35, 2.35, 2.35, 2.34, 2.4, 2.7], "Si1–H237": [2.89, 3.23, 3.49, 3.16, 2.6, 1.74, 1.51], "N130–H236": [2.76, 2.33, 1.3, 1.02, 1.02, 1.02, 1.02], "H236–H237": [0.74, 0.74, 0.9, 2.17, 2.39, 3.07, 2.94]}}}, "hydrogen's_vibrations_in_r²SCAN": {"moving_atoms_with_all_others_held": ["H236", "H237"], "harmonic_modes_per_cm": {"start": [143, 191, 370, 440, 572, 4416], "top": ["1182i", 376, 404, 861, 1136, 1797], "end": [464, 568, 879, 1182, 1989, 3321]}, "zero_point_energy_to_add_eV": {"barrier": {"H": -0.097, "D": -0.068}, "reverse_barrier": {"H": -0.237, "D": -0.168}, "reaction_energy": {"H": 0.141, "D": 0.1}}}, "rates": {"about": "Estimates as (kT/h) exp(−barrier/kT), with any zero-point term above, and with no entropy or tunnelling. They are for atoms that already lie as at that end, so the supply of a reactant isn't in them. A barrier under 0.15 eV has none, nor has a path with no top between its ends, or an end that is held or that lies over a dip. The isotope ratio is from the harmonic partition functions of the modes above. An error of 0.1 eV is a factor of 18 at 125 °C, and of 6 at 400 °C.", "forward at 125 °C": {"log10_per_second": {"HSE06": 7.2, "HISS": 7.4, "LC-ωPBE": 7.6, "r²SCAN": 6.4, "r²SCAN+rVV10": 6.4, "RPBE": 4.8}, "spread_in_decades": 2.8, "rate_over_that_with_D_for_every_moving_H": 3.9}, "forward at 400 °C": {"log10_per_second": {"HSE06": 9.8, "HISS": 9.9, "LC-ωPBE": 10.0, "r²SCAN": 9.3, "r²SCAN+rVV10": 9.3, "RPBE": 8.3}, "spread_in_decades": 1.7, "rate_over_that_with_D_for_every_moving_H": 2.7}, "reverse at 125 °C": {"log10_per_second": {"HSE06": -4.5, "HISS": -4.8, "LC-ωPBE": -5.6, "r²SCAN": -2.9, "r²SCAN+rVV10": -2.8, "RPBE": -5.6}, "spread_in_decades": 2.8, "rate_over_that_with_D_for_every_moving_H": 7.0}, "reverse at 400 °C": {"log10_per_second": {"HSE06": 2.9, "HISS": 2.6, "LC-ωPBE": 2.2, "r²SCAN": 3.8, "r²SCAN+rVV10": 3.8, "RPBE": 2.2}, "spread_in_decades": 1.6, "rate_over_that_with_D_for_every_moving_H": 3.1}}, "electrons_in_HSE06": {"gap of Si₀.₇₅Ge₀.₂₅, eV": 0.9, "start": {"iao_charges": {"H236": 0.03, "H237": -0.01, "N130": -0.94}, "hirshfeld_spins": {"N130": 0.42, "Si14": 0.13, "Si3": 0.1, "Ge29": 0.08}, "localised orbitals over the valence edge of Si₀.₇₅Ge₀.₂₅": [{"eV": 0.33, "spin": "down", "filling": 0.0, "largest_shares": {"N130": 0.34, "Si14": 0.13, "Si3": 0.09, "Ge29": 0.08}}]}, "top": {"iao_charges": {"H236": 0.12, "H237": 0.03, "N130": -0.9}, "hirshfeld_spins": {"N130": 0.42, "H237": 0.28, "H236": 0.07}, "localised orbitals over the valence edge of Si₀.₇₅Ge₀.₂₅": [{"eV": 0.86, "spin": "down", "filling": 0.0, "largest_shares": {"N130": 0.33, "H237": 0.28, "H236": 0.08}}]}, "end": {"iao_charges": {"H236": 0.33, "H237": -0.11, "N130": -1.03}, "hirshfeld_spins": {"Si3": 0.34, "Si1": 0.13, "Si14": 0.09, "H237": 0.05}, "localised orbitals over the valence edge of Si₀.₇₅Ge₀.₂₅": [{"eV": 1.08, "spin": "down", "filling": 0.0, "largest_shares": {"Si3": 0.26, "Si1": 0.09, "Si14": 0.08, "H237": 0.07}}]}}, "ends_in_HSE06": {"start": [{"atom": "H236", "bonds_angstrom": {"H237": 0.743}}, {"atom": "H237", "bonds_angstrom": {"H236": 0.743}}, {"atom": "N130", "bonds_angstrom": {"Si3": 1.672, "Si160": 1.686}, "bond_angles_degrees": [130.2]}], "end": [{"atom": "H236", "bonds_angstrom": {"N130": 1.016}}, {"atom": "H237", "bonds_angstrom": {"Si1": 1.506}}, {"atom": "N130", "bonds_angstrom": {"H236": 1.016, "Si160": 1.694, "Si3": 1.704}, "bond_angles_degrees": [108.7, 115.6, 135.3]}]}, "near_atoms_in_HSE06_angstrom": {"start": {"H237": [-0.82, 0.24, 0.53], "H236": [-0.32, -0.17, 0.18], "N130": [1.89, 0.2, 1.95], "O221": [-0.53, -1.55, -1.55], "O180": [2.43, 1.02, -0.5], "O171": [0.11, 2.48, -1.23], "O191": [-1.61, 0.73, -2.24], "O232": [1.78, -2.13, -0.43], "O199": [-1.76, 2.04, 1.5], "Si160": [2.38, 1.53, 1.04], "Si3": [0.46, -0.08, 2.77], "Si149": [0.76, -2.49, -1.64], "Si148": [-1.59, -0.84, -2.55], "Si139": [-1.34, 2.28, -1.89], "O170": [-1.68, -2.47, 1.52], "Si1": [-0.84, 1.88, 2.85], "N129": [1.47, 3.01, 1.02], "O188": [-3.51, 0.88, 0.06], "Si4": [-0.58, -2.22, 2.74], "Si158": [-2.97, 2.33, 0.49], "Si146": [2.84, -3.12, 0.29], "O224": [3.87, 1.98, 1.49], "O194": [3.87, -2.27, 1.2], "Si14": [1.98, -0.21, 4.63], "Si23": [-2.17, 1.76, 4.71]}, "top, those over 0.1 Å from the start": {"H237": [0.0, 0.0, 0.0], "H236": [0.68, -0.06, 0.55], "N130": [1.52, 0.14, 1.55], "O180": [2.47, 1.18, -0.62], "O199": [-1.66, 1.85, 1.47], "Si160": [2.29, 1.53, 0.94], "Si3": [0.49, -0.1, 2.89], "Si158": [-2.9, 2.23, 0.52], "O224": [3.74, 1.74, 1.59]}, "end, those over 0.1 Å from the start": {"H237": [-1.13, 0.68, 1.77], "H236": [1.32, -0.54, 0.74], "N130": [1.39, 0.15, 1.48], "O221": [-0.51, -1.4, -1.45], "O180": [2.51, 1.06, -0.64], "O171": [-0.05, 2.64, -1.15], "O199": [-2.03, 2.88, 1.52], "Si160": [2.27, 1.48, 0.9], "Si3": [0.53, -0.2, 2.91], "Si149": [0.77, -2.36, -1.59], "Si139": [-1.44, 2.37, -1.91], "Si1": [-1.08, 1.96, 2.55], "O188": [-3.4, 0.99, 0.27], "Si158": [-3.16, 2.59, 0.42], "O224": [3.69, 1.66, 1.6], "Si14": [1.99, -0.29, 4.72], "Si23": [-2.15, 1.7, 4.59]}}, "run_times": ["r²SCAN relaxation in our DFT code (235 atoms): 61 s on 16 vCPUs (AMD EPYC).", "r²SCAN single point with a search for lower states in our DFT code, 5 runs (234 to 236 atoms): 123 to 221 s each on 16 vCPUs (AMD EPYC, Intel Xeon).", "sketches of the reaction's routes from a model of springs: 5 s on 2 vCPUs (AMD EPYC).", "searches for saddles and their ends with a learned potential, and not DFT (236 atoms): 51 s on one shared H100.", "r²SCAN single point in our DFT code, 2 runs (236 atoms): 69 to 96 s each on 16 vCPUs (AMD EPYC, Intel Xeon).", "r²SCAN relaxation of a reaction's end in our DFT code, 5 runs (234 to 236 atoms): 219 to 562 s each on 16 vCPUs (AMD EPYC, Intel Xeon).", "r²SCAN elastic band in our DFT code (236 atoms): 1,339 s on 32 vCPUs (AMD EPYC).", "HSE06 relaxation in our DFT code (235 atoms): 268 s on 16 vCPUs (AMD EPYC).", "HSE06 single point with a search for lower states in our DFT code, 5 runs (234 to 236 atoms): 36 to 41 s each on one H200.", "HSE06 relaxation of a reaction's end in our DFT code, 3 runs (234 to 236 atoms): 25 to 39 s each on one H200.", "HSE06 elastic band in our DFT code (236 atoms): 262 s on one H200.", "HISS single point with a search for lower states in our DFT code, 5 runs (234 to 236 atoms): 46 to 58 s each on one H200.", "RPBE single point with a search for lower states in our DFT code, 5 runs (234 to 236 atoms): 95 to 249 s each on 16 vCPUs (AMD EPYC, Intel Xeon).", "r²SCAN+rVV10 single point with a search for lower states in our DFT code, 5 runs (234 to 236 atoms): 108 to 834 s each on 16 vCPUs (AMD EPYC, Intel Xeon).", "LC-ωPBE single point with a search for lower states in our DFT code, 5 runs (234 to 236 atoms): 68 to 95 s each on one H200.", "r²SCAN displacements of hydrogen in our DFT code, 3 runs (236 atoms): 722 to 761 s each on 16 vCPUs (Intel Xeon)."]}